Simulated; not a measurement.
{"formula": "Y2Zr2O7", "space_group": "C2/m", "property": "refractive index and optical absorption", "method": {"name": "r²SCAN by independent particles, moved to HSE06's gap, without excitons, local fields, phonons or spin–orbit coupling", "program": "dft", "known_error": "In our tests on 54 crystals with direct gaps over 1.2 eV, it missed the refractive index measured below the gap by 3% on average, while Abbe numbers were about a quarter too high, and absorption near the edge was often only half the measured."}, "notes": ["The remaining notes are on the crystal's structure and ground state.", "The gap in r²SCAN is typically 20 to 30% too narrow, by our tests."], "caution": "The crystal's structure or ground state is in some doubt; see the notes after the results.", "values": {"refractive_index_at_long_wavelengths": 1.84, "electronic_permittivity": 3.4, "refractive_index_at_589_nm": 1.87, "refractive_index_at_589_nm_by_polarisation": {"perpendicular to the ab plane": 1.85, "along b": 1.87, "along a": 1.89}, "birefringence_at_long_wavelengths": 0.033, "birefringence_at_589_nm": 0.035, "abbe_number": 43, "onset_of_direct_absorption_at_1_per_μm_eV": 6.48, "onset_above_band_gap_eV": 0.5, "onset_of_direct_absorption_at_10_per_μm_eV": 6.79, "direct_absorption_at_589_nm_per_μm": 0, "efficiency_of_an_ideal_solar_cell_0.5_μm_thick_by_direct_absorption_percent": 0.0}, "structure": {"cell": {"a": 6.941, "b": 9.44, "c": 5.564, "beta": 99.84}, "sites": [["Y", "4g", 0, 0.3087, 0], ["Zr", "4i", 0.2569, 0, 0.4007], ["O", "2c", 0, 0, 0.5], ["O", "4i", 0.442, 0, 0.7315], ["O", "8j", 0.2328, 0.1742, 0.2009]], "relaxed_in": "r²SCAN", "starting_structure": "a calculated one from the Materials Project"}, "ground_state": {"method": "r²SCAN", "program": "dft", "energy_above_hull_meV_per_atom": 127, "magnetic_order": "none"}, "notes_on_the_results": {"notes": ["Every transition is moved up by 1.02 eV, which makes the least direct gap 6.03 eV, as in HSE06. The band gap in HSE06 is 5.98 eV, and without phonons nothing is absorbed between the two.", "The transition across r²SCAN's least direct gap, at Γ, is weak: its Kane energy 2|p|²/m is 0.51 eV, as a mean over polarisations. The first transition at that point whose mean Kane energy is 1 eV or more lies 0.57 eV higher.", "Direct absorption that is under 1 per μm, but can still matter in a thick piece, begins at the least direct gap of 6.03 eV.", "Some polarisation reaches 1 per μm at 6.14 eV, and at 6.66 eV all of them do, a spread of 0.51 eV. The first polarisation lies at 40° from a and the last at 47° from c, 87° apart.", "Up to 13 eV, the mean ε₂, smoothed, has a peak of 5.5 at 9.3 eV.", "The onsets share the error of HSE06's gap. In our tests on crystals other than halides to which it gave 4 to 6 eV, HSE06 missed 14 measured band gaps by 0.4 eV on average, nearly always too narrow, and 28 edges of absorption by as much, either way.", "The remaining notes are on the crystal's structure and ground state.", "Another structure of this formula, one from the Materials Project in space group Fd-3m, lies 73 meV per atom below the crystal."]}, "run_times": {"this_property": ["HSE06 single point with band energies (11 atoms, 36 k-points, bands at 6 k-points): 18 s on 16 vCPUs (AMD EPYC).", "r²SCAN single point with independent-particle optics, 2 runs (11 atoms, 96 k-points): 17 s (1 k-point for the optics, 43 empty bands) and 2.9 min (58 empty bands) on 4 vCPUs (AMD EPYC).", "Together these used 18 vCPU-minutes."]}}